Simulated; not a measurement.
{"material": "amorphous Ta₀.₈La₀.₂O₂.₃ on InAs", "family": "amorphous insulators on silicon, germanium and other cubic channels", "design": {"channel": "InAs", "host": "Ta", "guest": "La", "share": 0.2, "nitrogen": 0}, "what": "one cell of amorphous Ta₀.₈La₀.₂O₂.₃", "formula": "La6Ta24O69", "method": "Quenched from the melt with the learned potential PET-MAD, which also gave the vibrations, and relaxed with its cell in r²SCAN (our DFT code). The gap with vibrations is from one snapshot, so its difference from the gap at rest is noisy. A gap is at Γ. It passes over one filled level for every 20 anions, and up to as many empty ones that are spread over fewer than ten atoms. The optical permittivity is from r²SCAN in VASP.", "check_against_measurements": {"summary": "This method failed its check, against internal photoemission from one group on 12 channels and photoemission from seven groups on silicon. Between channels, a change in the insulator's conduction edge over the channel's valence edge was 0.68 eV off (root mean square), where 0.5 was allowed and predicting no change gives 0.70. A change of insulator was 0.69 eV off for electrons, against 0.64, and 0.87 for holes, against 0.92. Without silica, both were about twice as far off as predicting no change. Against internal photoemission, the conduction edges of insulators other than silica lay 0.5 eV too low on silicon, on average, and 0.5 eV too high on germanium. Barriers for holes were 0.7 eV too high on average, and Al₂O₃'s and HfO₂'s on silicon 0.9 to 2.3 eV too high. Nine of the alloy channels weren't compared, SiGe among them. The channel's gap, which the barrier for electrons subtracts, is unchecked, as are the density, the permittivity and the bonds.", "properties": {}}, "caveats": ["By our own rule, a cell is partly crystallised if its cations' strongest Bragg peak is over half a perfect crystal's. Glassy ones have 0.15 to 0.4 of it, and some lie between.", "The hybrid's gaps of these glasses can miss those of real films by about 2 eV either way. Silica's is 9.9 eV against a measured 8.9 (Afanas'ev and Stesmans, 2000)."], "quench_ps": 13.8, "partly_crystallised": false, "density_g_cm3": 6.905, "optical_permittivity_zz": 4.024, "gap_ev": {"r2scan": 4.03, "hse06": 5.111, "dielectric_dependent_pbe0": 5.865, "dielectric_dependent_pbe0_with_vibrations": 5.605}, "cations": {"La": {"anions_around": 7.167, "median_bond_angstrom": 2.467}, "Ta": {"anions_around": 5.708, "median_bond_angstrom": 1.964}}, "largest_force_left_ev_angstrom": 0.059, "structure_from_learned_potential": {"lattice_angstrom": [[11.422, 0.0, 0.0], [0.0, 11.422, 0.0], [0.0, 0.0, 11.422]], "sites_fractional": [["La", 0.7686, 0.8933, 0.9712], ["O", 0.3774, 0.6324, 0.1836], ["O", 0.4928, 0.7992, 0.5382], ["O", 0.992, 0.5063, 0.9221], ["Ta", 0.9793, 0.8431, 0.2443], ["Ta", 0.3327, 0.7947, 0.6061], ["Ta", 0.6484, 0.751, 0.5493], ["Ta", 0.9514, 0.1156, 0.859], ["O", 0.3735, 0.0147, 0.1086], ["O", 0.2286, 0.7796, 0.7424], ["O", 0.243, 0.534, 0.3411], ["Ta", 0.8135, 0.2231, 0.1337], ["O", 0.1019, 0.9463, 0.2542], ["O", 0.8954, 0.9627, 0.3449], ["O", 0.3119, 0.6204, 0.5771], ["Ta", 0.0736, 0.238, 0.5901], ["Ta", 0.2584, 0.6891, 0.2966], ["O", 0.5978, 0.6995, 0.9461], ["La", 0.4541, 0.372, 0.9016], ["O", 0.5697, 0.941, 0.8941], ["O", 0.9629, 0.1811, 0.7056], ["O", 0.9916, 0.2706, 0.9313], ["O", 0.1465, 0.7083, 0.9685], ["O", 0.3408, 0.0312, 0.8929], ["O", 0.5148, 0.1775, 0.8456], ["La", 0.3727, 0.0914, 0.6932], ["O", 0.4199, 0.226, 0.0484], ["O", 0.4269, 0.8913, 0.7221], ["Ta", 0.5223, 0.7958, 0.825], ["Ta", 0.9056, 0.9818, 0.4993], ["La", 0.2002, 0.9228, 0.0178], ["O", 0.3851, 0.176, 0.4925], ["O", 0.661, 0.7638, 0.3835], ["O", 0.019, 0.8516, 0.5173], ["Ta", 0.26, 0.6634, 0.8571], ["Ta", 0.4776, 0.0753, 0.9713], ["O", 0.2753, 0.7786, 0.4333], ["Ta", 0.5925, 0.4108, 0.2187], ["O", 0.0726, 0.018, 0.8794], ["O", 0.9199, 0.3436, 0.1395], ["Ta", 0.0668, 0.38, 0.0326], ["O", 0.4248, 0.6653, 0.7531], ["O", 0.5807, 0.5895, 0.5683], ["O", 0.8781, 0.7148, 0.9151], ["O", 0.482, 0.98, 0.3365], ["O", 0.7839, 0.6236, 0.5574], ["Ta", 0.7352, 0.7143, 0.2447], ["O", 0.4277, 0.4133, 0.5049], ["O", 0.168, 0.5475, 0.7905], ["O", 0.3293, 0.8385, 0.2202], ["O", 0.8607, 0.6388, 0.143], ["O", 0.8132, 0.1694, 0.285], ["Ta", 0.7904, 0.2533, 0.438], ["O", 0.3545, 0.4133, 0.7331], ["O", 0.0363, 0.092, 0.5052], ["Ta", 0.4848, 0.9169, 0.1941], ["Ta", 0.4245, 0.5177, 0.6339], ["O", 0.1634, 0.1129, 0.0764], ["O", 0.3835, 0.7753, 0.9568], ["O", 0.5416, 0.4883, 0.0676], ["O", 0.8326, 0.4862, 0.748], ["O", 0.2243, 0.3434, 0.9895], ["O", 0.8811, 0.7287, 0.3503], ["O", 0.9807, 0.6644, 0.6841], ["O", 0.5904, 0.0142, 0.0978], ["O", 0.6834, 0.3429, 0.3412], ["Ta", 0.0033, 0.5184, 0.752], ["O", 0.2796, 0.9495, 0.5693], ["Ta", 0.3414, 0.3049, 0.4114], ["La", 0.269, 0.9959, 0.3738], ["O", 0.4476, 0.3707, 0.2772], ["Ta", 0.2631, 0.224, 0.1201], ["O", 0.7966, 0.8539, 0.5521], ["Ta", 0.7071, 0.4872, 0.6454], ["O", 0.7982, 0.8547, 0.1791], ["O", 0.6604, 0.5585, 0.2517], ["O", 0.5745, 0.7677, 0.1629], ["Ta", 0.936, 0.7062, 0.5247], ["O", 0.8549, 0.1068, 0.0276], ["O", 0.3012, 0.1928, 0.2804], ["Ta", 0.9773, 0.6606, 0.0257], ["O", 0.7235, 0.3479, 0.5657], ["O", 0.0396, 0.3971, 0.6516], ["O", 0.1371, 0.3221, 0.1842], ["O", 0.0667, 0.5272, 0.1164], ["O", 0.0276, 0.5911, 0.4701], ["O", 0.3645, 0.5577, 0.9494], ["O", 0.9382, 0.312, 0.4482], ["La", 0.0558, 0.4587, 0.322], ["O", 0.0993, 0.7149, 0.2564], ["O", 0.6667, 0.2964, 0.1104], ["Ta", 0.4725, 0.6425, 0.0515], ["O", 0.7889, 0.1081, 0.5159], ["O", 0.6488, 0.775, 0.7208], ["O", 0.5793, 0.4608, 0.7429], ["O", 0.1812, 0.3152, 0.4572], ["O", 0.8324, 0.0098, 0.8261], ["O", 0.2005, 0.196, 0.6711], ["O", 0.9955, 0.8315, 0.0779]]}, "structure_after_r2scan": {"lattice_angstrom": [[11.311, -0.076, 0.13], [-0.076, 11.258, 0.376], [0.13, 0.376, 11.874]], "sites_fractional": [["La", 0.7595, 0.9349, 0.0021], ["O", 0.3145, 0.6983, 0.1438], ["O", 0.4998, 0.8085, 0.5364], ["O", 0.9363, 0.5304, 0.9339], ["Ta", 0.003, 0.819, 0.2523], ["Ta", 0.3342, 0.7916, 0.594], ["Ta", 0.6541, 0.7492, 0.5503], ["Ta", 0.941, 0.1463, 0.8619], ["O", 0.3889, 0.9526, 0.09], ["O", 0.2129, 0.7451, 0.709], ["O", 0.2765, 0.5483, 0.3356], ["Ta", 0.8066, 0.2531, 0.1374], ["O", 0.1667, 0.8774, 0.2532], ["O", 0.9697, 0.9585, 0.3457], ["O", 0.3273, 0.6173, 0.566], ["Ta", 0.0821, 0.2421, 0.5906], ["Ta", 0.2614, 0.7112, 0.3045], ["O", 0.5536, 0.6934, 0.9608], ["La", 0.4414, 0.3641, 0.9086], ["O", 0.5577, 0.9299, 0.893], ["O", 0.9675, 0.1805, 0.704], ["O", 0.9877, 0.3196, 0.8897], ["O", 0.1056, 0.7277, 0.9201], ["O", 0.3303, 0.0295, 0.885], ["O", 0.5082, 0.1794, 0.8438], ["La", 0.3788, 0.0878, 0.6889], ["O", 0.404, 0.2006, 0.0491], ["O", 0.4151, 0.8808, 0.7214], ["Ta", 0.5136, 0.7857, 0.8185], ["Ta", 0.9296, 0.9737, 0.4926], ["La", 0.1962, 0.9151, 0.0092], ["O", 0.3897, 0.1654, 0.4847], ["O", 0.6636, 0.7375, 0.3902], ["O", 0.018, 0.8361, 0.5467], ["Ta", 0.2293, 0.6553, 0.8447], ["Ta", 0.4711, 0.0642, 0.9614], ["O", 0.2554, 0.7847, 0.4465], ["Ta", 0.5984, 0.4256, 0.2111], ["O", 0.0519, 0.0426, 0.9087], ["O", 0.9175, 0.3698, 0.1093], ["Ta", 0.07, 0.4088, 0.0169], ["O", 0.4223, 0.6486, 0.7563], ["O", 0.579, 0.583, 0.5765], ["O", 0.842, 0.7578, 0.9477], ["O", 0.4913, 0.0397, 0.3024], ["O", 0.7845, 0.6119, 0.5668], ["Ta", 0.7501, 0.7238, 0.2541], ["O", 0.4228, 0.3961, 0.5316], ["O", 0.134, 0.5095, 0.8486], ["O", 0.403, 0.8241, 0.2877], ["O", 0.8787, 0.6427, 0.1645], ["O", 0.84, 0.1696, 0.2755], ["Ta", 0.8066, 0.2506, 0.417], ["O", 0.3362, 0.4174, 0.7521], ["O", 0.048, 0.0898, 0.5172], ["Ta", 0.508, 0.9298, 0.199], ["Ta", 0.4212, 0.5095, 0.6446], ["O", 0.176, 0.0867, 0.122], ["O", 0.3408, 0.7629, 0.9235], ["O", 0.4832, 0.4871, 0.0962], ["O", 0.8163, 0.4387, 0.7368], ["O", 0.22, 0.3276, 0.986], ["O", 0.8923, 0.7269, 0.3667], ["O", 0.973, 0.6257, 0.6949], ["O", 0.5973, 0.0407, 0.0798], ["O", 0.7305, 0.3541, 0.2954], ["Ta", 0.98, 0.4751, 0.7736], ["O", 0.2903, 0.955, 0.5626], ["Ta", 0.3539, 0.3087, 0.4187], ["La", 0.29, 0.004, 0.3718], ["O", 0.4821, 0.3709, 0.3127], ["Ta", 0.2504, 0.2258, 0.1266], ["O", 0.7913, 0.8552, 0.5411], ["Ta", 0.6979, 0.4607, 0.6303], ["O", 0.8374, 0.8667, 0.199], ["O", 0.6577, 0.577, 0.2275], ["O", 0.6282, 0.811, 0.1694], ["Ta", 0.944, 0.6825, 0.5393], ["O", 0.8534, 0.1523, 0.029], ["O", 0.2989, 0.2242, 0.2805], ["Ta", 0.9565, 0.6728, 0.0179], ["O", 0.7147, 0.3417, 0.5286], ["O", 0.0502, 0.3933, 0.6578], ["O", 0.1204, 0.3306, 0.1681], ["O", 0.0912, 0.5501, 0.0848], ["O", 0.0331, 0.572, 0.4813], ["O", 0.3271, 0.5424, 0.9477], ["O", 0.9513, 0.3119, 0.4443], ["La", 0.0814, 0.4648, 0.318], ["O", 0.0947, 0.6735, 0.2796], ["O", 0.6569, 0.3235, 0.0951], ["Ta", 0.4156, 0.635, 0.0391], ["O", 0.8062, 0.0993, 0.493], ["O", 0.6397, 0.7651, 0.7193], ["O", 0.5709, 0.4246, 0.7308], ["O", 0.1884, 0.3237, 0.4593], ["O", 0.8094, 0.0528, 0.8448], ["O", 0.2095, 0.1943, 0.6666], ["O", 0.0229, 0.8189, 0.0921]]}, "run_times": ["r²SCAN and HSE06 on the channel's crystal in our DFT code (8 atoms): 52 s on 16 vCPUs (AMD EPYC).", "melt, quench and vibrations of the glass with PET-MAD, 6 runs (99 atoms): 1,501 to 2,446 s each on 4 vCPUs (AMD EPYC).", "r²SCAN relaxation of the glass in our DFT code, 6 runs (99 atoms): 170 to 598 s each on 16 vCPUs (AMD EPYC, Intel Xeon).", "levels of the glass in our DFT code, once with HSE06 and twice with dielectric-dependent PBE0, 6 runs (99 atoms): 294 to 474 s each on 16 vCPUs (AMD EPYC, Intel Xeon).", "melt and quench of the insulator on the channel with PET-MAD, 10 runs (245 atoms): 553 to 1,244 s each on 16 vCPUs (AMD EPYC, Intel Xeon).", "r²SCAN relaxation of the stack in our DFT code, 10 runs (245 atoms): 449 to 1,393 s each on 16 vCPUs (AMD EPYC, Intel Xeon)."]}